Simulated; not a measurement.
{"formula": "AgInS2", "space_group": "I-42d", "property": "doping limits", "method": {"name": "r²SCAN supercells of the charged native defects, at one k-point, corrected for their size, and set against HSE06's band edges, with the energies of some that come near setting a limit from a larger supercell of 96 atoms", "program": "VASP 6.6.1, with our DFT code for the band edges and the permittivity, and pydefect 0.10.1 for the correction", "known_error": "Where two crystals' limits differed by 0.75 eV or more, the one with the lower value had reached the higher measured carrier density in 26 of 26 p-type pairs, mostly against three oxides, and 36 of 47 n-type ones, and in wide gaps the limits can be too hopeful by 0.7 eV or more."}, "notes": ["The limits are from vacancies of Ag, In and S; interstitial Ag, In and S; the antisites S on Ag, S on In, Ag on S, In on S, In on Ag and Ag on In. Net charges are in brackets, with any spin. With its electrons paired, each is taken at its usual charges, or, if it has none, at growing charges of both signs, up to one that is too great for it, and beyond 4 only as far as its ions' full charges lead. Unpaired electrons are tried where one of those states has a level for them. A listed state needn't be the defect's stable one anywhere in the gap, and at a high charge may include carriers that the host traps beside it. The supercell has 48 atoms, and its images lie 10.9 Å apart. There, at one mean-value k-point, away from Γ, VASP relaxed 60 defect structures with PBEsol, and then, with r²SCAN, each defect's best at each charge that it held. A relaxation stops, often at its first step in the second functional, once it is predicted to gain under 4 meV more in the first or 8 meV in the second, and that gain is counted. One that runs out of steps may have up to 50 meV left. The size correction (after Kumagai and Oba) uses a static permittivity of 9.5 to 10.1 by axis.", "A limit is the Fermi level at which the first of these native defects costs nothing, and says nothing of whether a dopant dissolves or is shallow.", "The remaining notes are on the crystal's structure and ground state.", "r²SCAN puts Cu's and Ag's filled d levels too high, so such a compound's gap is typically 0.6 to 1.1 eV too narrow, and can close."], "values": {"host_band_gap_eV": 1.47, "p_type_limit_above_valence_band_eV": 0.08, "n_type_limit_below_conduction_band_eV": -0.18, "growth_for_these_limits": "the best for each doping"}, "structure": {"cell": {"a": 5.897, "c": 11.328}, "sites": [["Ag", "4a", 0, 0, 0], ["In", "4b", 0, 0, 0.5], ["S", "8d", 0.2618, 0.25, 0.125]], "relaxed_in": "r²SCAN", "starting_structure": "a measured one from the Crystallography Open Database"}, "ground_state": {"method": "r²SCAN", "program": "our DFT code", "energy_above_hull_meV_per_atom": 0, "magnetic_order": "none"}, "notes_on_the_results": {"notes": ["Aligned by the mean electrostatic potential, HSE06's valence-band top lies 0.47 eV below r²SCAN's, and its conduction-band bottom 0.18 eV above r²SCAN's, whose gap is 0.81 eV with the supercell's settings. The chemical potentials are bounded by the crystal's competing phases, calculated in our DFT code with r²SCAN at 0 K. Any lower form of its own formula is ignored.", "With r²SCAN, VASP also relaxed the defects that come within 0.2 eV of setting a limit in a larger supercell, of 96 atoms whose images lie 13.7 Å apart, and corrected them likewise. That changed their energies by +0.02 eV for In on Ag (2+), −0.03 eV for interstitial Ag (+) and −0.01 eV for the Ag vacancy (−). The results include those changes, while the structures and the other defects' energies are the first cell's. The first cell alone gave a p-type limit of 0.09 eV and an n-type limit of −0.19 eV. In our tests, doubling the cell once more moved such defects' pinning levels by 0.03 eV on average, either way, and by 0.16 at most.", "p-type limit: 0.08 eV, counted from the valence-band top into the gap. With the Fermi level there, In on Ag (2+) costs nothing. By HSE06's edges that is too near the edge to tell whether p-type doping is hindered. This is in the growth that favours p-type doping most, with chemical potentials, counted from the elements at 0 K, of −0.17 eV for Ag, −2.06 eV for In and −0.04 eV for S, in equilibrium with solid Ag₂S from the Materials Project and solid AgS₂ (structure by analogy). The limit depends on how stable solid AgS₂ really is, for which only a predicted structure was used.", "In that growth, with the Fermi level at the valence-band top, the formation energies, in the order in which the donors would pin it, are −0.17 eV for In on Ag (2+), 0.06 eV for interstitial Ag (+), 1.73 eV for interstitial In (3+), 1.17 eV for the S vacancy (2+), 2.92 eV for In on S (3+), 2.04 eV for interstitial In (2+, spin 1/2), 2.27 eV for S on In (2+, spin 1/2), 1.17 eV for In on Ag (+, spin 1/2), 1.51 eV for S on Ag (+), 3.31 eV for In on S (2+, spin 1/2), 1.68 eV for Ag on S (+), 2.01 eV for S on In (+), 2.44 eV for interstitial In (+), 2.74 eV for the S vacancy (+, spin 1/2) and 3.60 eV for In on S (+). Where a defect costs more at a greater charge, by these energies it never takes that charge with the Fermi level in the gap. In on Ag (2+) has 4 S at 2.51 Å, where Ag had 4 S at 2.56 Å.", "n-type limit: −0.18 eV, counted from the conduction-band bottom into the gap, and so inside the band. Only with the Fermi level there would the Ag vacancy (−) cost nothing. By HSE06's edges that is too near the edge to tell whether n-type doping is hindered. This is in the growth that favours n-type doping most, with chemical potentials, counted from the elements at 0 K, of 0.00 eV for Ag, −0.93 eV for In and −0.69 eV for S, in equilibrium with elemental Ag and solid AgIn₅S₈ from the Materials Project.", "In that growth, with the Fermi level at the conduction-band bottom, the formation energies, in the order in which the acceptors would pin it, are 0.18 eV for the Ag vacancy (−), 1.14 eV for Ag on In (2−), 2.64 eV for the In vacancy (3−), 2.66 eV for the S vacancy (2−), 2.67 eV for the In vacancy (2−, spin 1/2), 1.37 eV for Ag on In (−, spin 1/2), 1.81 eV for the S vacancy (−, spin 1/2), 2.53 eV for Ag on S (−), 2.80 eV for interstitial S (−, spin 1/2) and 3.15 eV for In on S (−). Where a defect costs more at a greater charge, by these energies it never takes that charge with the Fermi level in the gap. For interstitial S (2−) there is only a rough estimate from PBEsol, by which it would pin the Fermi level later. Around the Ag vacancy (−), its 4 nearest S (at first 2.56 Å away) move about 0.1 Å inwards.", "S on Ag (3+), S on Ag (2+), S on In (3+), Ag on S (3+), Ag on S (2+), In on S (5+) and In on S (4+) are left out, since each doesn't hold that charge here, and takes electrons from the valence band or from distant atoms. Ag on S (3−), Ag on S (2−), In on S (3−) and In on S (2−) are left out, since each doesn't hold that charge here, and gives electrons to the conduction band or to distant atoms. Whether a defect holds a charge was tested only in PBEsol or r²SCAN, so a state that is left out might be held with the Fermi level between r²SCAN's band edge and HSE06's. Both limits lie beyond r²SCAN's own band edges, so such a state could pin the Fermi level sooner. A hole or an electron in a wide orbital that is made of a band's own states is taken to move with that band's edge from r²SCAN to HSE06. The formation energies above include that change, which is 0.18 eV for the S vacancy (+, spin 1/2) and 0.47 eV for S on In (2+, spin 1/2)."]}, "run_times": {"this_property": ["Our DFT code, r²SCAN single point (8 atoms, 75 k-points): 8 s on 4 vCPUs (Intel Xeon).", "Our DFT code, HSE06 single point with band energies (8 atoms, 75 k-points, bands at 2 k-points): 42 s on 16 vCPUs (AMD EPYC).", "Our DFT code, r²SCAN single point with band energies (8 atoms, 5×5×5 k-mesh, bands at 4 k-points): 10 s on 4 vCPUs (AMD EPYC).", "Our DFT code, r²SCAN DFPT Γ-point phonons, permittivity and Born charges with their ground state (8 atoms, 147 k-points, further k-points of its own for the field's response): 46 s on 16 vCPUs (Intel Xeon).", "pydefect, finite-size charge corrections, 89 runs: 1 to 3 s each on 4 vCPUs, summing to 2.7 min.", "Its runs, timed or not, include those on the perfect crystal, and any on an element, but not those behind its hull of competing phases."]}}